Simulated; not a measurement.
{"formula": "GeSi3", "space_group": "P-4m2", "property": "a dopant's or impurity's charge states, levels and formation energy", "of": {"defect": "interstitial H"}, "series": ["Guests between the atoms in GeSi3 (P-4m2)", "H between the atoms in different crystals"], "results": {"r²SCAN": {"method": {"name": "r²SCAN supercell at one k-point, searched from several starting structures in PBEsol, corrected for its size, and set against HSE06's band edges, with the energies of the states that are stable or nearly so from a larger supercell of 96 atoms at four k-points", "program": "VASP 6.6.1 for the supercells and the alignment of the band edges, and our DFT code for the host's permittivities, gap in HSE06 and competing phases, with our own scripts for the search, the relaxations and the size correction", "known_error": "As it's run here, 10 levels of interstitial hydrogen were 0.07 eV from measured ones on average, or 25% of their mean depth, and mostly too deep. For impurities of all sorts it missed our pass mark in Ge, since it lacked over a fifth of the levels and it often mistook the change from one guest to another: 29 levels were 24% of the gap off on average, and mostly too high. The tests of the method as it's run here weren't blind: the calculation, and our rules for which values count, were refined after results on those cases had been seen, though nothing was fitted to them. With earlier builds and no larger supercell, a blind test passed our mark on hydrogen in eight semiconductors, whose depths were 0.07 eV from measured ones on average (17% of the mean depth). Formation energies were checked only for 8 interstitial 3d metals in Si, and were 0.43 eV (16%) from measured ones on average, and mostly too low.", "formation_energies": "They are VASP's, all shifted by under 0.01 eV, which is our DFT code's difference from it on single points at a charge of +1, each with its own elements. That is because VASP's PAW files here are lighter."}, "values": {"host_band_gap_in_HSE06_eV": 0.92, "stable_charges": [1, -1], "transition_levels": [{"charges": "+1/-1", "above_valence_band_eV": 0.59, "below_conduction_band_eV": 0.33}], "formation_energy_with_fermi_level_at_valence_band_top_eV": {"+1": 1.61, "0": 2.5, "-1": 2.8}, "formation_energy_with_fermi_level_in_mid_gap_eV": 2.07, "growth_for_these_energies": {"favours_the_defect": "most", "chemical_potentials_from_elements_at_0_K_eV": {"H": -0.71}, "in_equilibrium_with": ["H₂ gas at 1000 K and 1 bar"]}}, "bader_charges": {"method": "Bader's partition of r²SCAN's density in our DFT code, on VASP's structures and spins, in units of e. They are usually much smaller than formal charges.", "doubt": "For this defect, or for many in silicon, our DFT code warned of the partition, or left some electrons in basins without a nucleus. So all these charges may be far off.", "by_the_cell's_charge": {"+1": {"guest": -0.77, "nearest_neighbours": [{"element": "Si", "count": 2, "mean_charge": 0.18, "in_the_perfect_crystal": 0.11}]}, "−1": {"guest": -0.59, "nearest_neighbours": [{"element": "Si", "count": 1, "mean_charge": 0.67, "in_the_perfect_crystal": 0.16}]}}}, "second_code": {"method": "Our DFT code repeated the stable states in r²SCAN as single points on VASP's structures and spins, with its own PAW files and its own energies of the elements. It then searched each for a lower electronic state, with the spin free and the atoms held. The structures, the band edges, any change in a larger supercell and any hydrogen-like estimate are taken from the first calculation, so those aren't checked.", "levels_above_valence_band": {"(+1/−1)": {"VASP_eV": 0.59, "dft_eV": 0.6, "difference_as_percent_of_the_gap": 0.1}}, "formation_energy_from_the_elements_in_mid_gap": {"VASP_eV": 1.36, "dft_eV": 1.36, "difference_as_percent": -0.1}, "search_by_charge": {"+1": "It found no state more than 0.05 eV lower.", "−1": "It found no state more than 0.05 eV lower."}}}, "HSE06": {"method": {"name": "HSE06 supercell at one k-point, with the atoms relaxed from where r²SCAN left them after a search in PBEsol, and corrected for its size, with r²SCAN's changes of energy in a larger supercell of 96 atoms at four k-points", "program": "Our DFT code, after the semilocal runs in VASP 6.6.1, with our own scripts for the search, the relaxations and the size correction", "known_error": "As it's run here, 10 levels of interstitial hydrogen were 0.06 eV from measured ones on average, or 23% of their mean depth. For impurities of all sorts it missed our pass mark in Ge, since it lacked over a fifth of the levels and it often mistook the change from one guest to another: 30 levels were 24% of the gap off on average, and mostly too high. The tests of the method as it's run here weren't blind: the calculation, and our rules for which values count, were refined after results on those cases had been seen, though nothing was fitted to them. With an earlier build of VASP, no larger supercell and the atoms held, a blind test passed our mark on hydrogen in eight semiconductors, whose depths were 0.09 eV from measured ones on average (20% of the mean depth)."}, "values": {"host_band_gap_eV": 0.91, "stable_charges": [1, -1], "transition_levels": [{"charges": "+1/-1", "above_valence_band_eV": 0.57, "below_conduction_band_eV": 0.34}]}}, "DD-RSH-CAM": {"method": {"name": "DD-RSH-CAM supercell at one k-point, with the atoms relaxed from where r²SCAN left them after a search in PBEsol, and corrected for its size, with r²SCAN's changes of energy in a larger supercell of 96 atoms at four k-points", "program": "Our DFT code, after the semilocal runs in VASP 6.6.1, with our own scripts for the search, the relaxations and the size correction", "known_error": "As it's run here, 10 levels of interstitial hydrogen were 0.18 eV from measured ones on average, or 67% of their mean depth, and mostly too deep. We count that as a miss. For impurities of all sorts it missed our pass mark in Ge, since it lacked over a fifth of the levels and it often mistook the change from one guest to another: 30 levels were 23% of the gap off on average, and mostly too high. The tests of the method as it's run here weren't blind: the calculation, and our rules for which values count, were refined after results on those cases had been seen, though nothing was fitted to them. With an earlier build of VASP, no larger supercell and the atoms held, a blind test passed our mark on hydrogen in eight semiconductors, whose depths were 0.13 eV from measured ones on average (29% of the mean depth)."}, "values": {"host_band_gap_eV": 0.86, "stable_charges": [1, -1], "transition_levels": [{"charges": "+1/-1", "above_valence_band_eV": 0.53, "below_conduction_band_eV": 0.34}]}}}, "formation_energy_from_the_elements_in_mid_gap": {"about": "The guest comes from its element at 0 K, and any atom that it replaces returns to its own, so no compound limits their chemical potentials. The Fermi level is in the middle of HSE06's gap, and each method has its own lowest charge there. The elements have r²SCAN's structures and magnetic orders in each method, but for weak moments and moves worth under 0.05 eV, and any change that r²SCAN found in a larger supercell is added in each. Unless it's noted otherwise, the r²SCAN and rev-vdW-DF2 values are VASP's, shifted by our DFT code's difference from it on single points in r²SCAN. The HSE06 value comes from the same code and supercells as its levels, with no dispersion forces. The rev-vdW-DF2 value comes from single points in VASP on r²SCAN's structures and spins, at each charge within 0.5 eV of the lowest in r²SCAN. HSE06's and rev-vdW-DF2's formation energies haven't been checked against measurements. The charge in mid-gap is +1 in r²SCAN, +1 in HSE06, −1 in rev-vdW-DF2.", "r²SCAN": {"program": "VASP, shifted towards our DFT code", "charge": 1, "energy_eV": 1.36}, "HSE06": {"program": "our DFT code", "charge": 1, "energy_eV": 1.39, "by_charge_with_fermi_level_at_valence_band_top_eV": {"+1": 0.94, "−1": 2.08}}, "rev-vdW-DF2": {"program": "VASP, shifted towards our DFT code", "charge": -1, "energy_eV": 1.38}, "agreement": {"on_the_sign": "they agree", "spread_eV": 0.03, "spread_as_percent_of_the_mean_size": 2}}, "explaining_quantities": {"about": "These are for the first supercell, and the charges that came out stable, except those whose energy is only an estimate. Each functional relaxes from the last one's structure, and stops once it's predicted to gain under 8 meV more (16 in r²SCAN, after its first step), so distances may be a few hundredths of an Å off its own minimum, or still the last one's. One k-point can split bonds that should be equal, by as much as 6% for a soft centre in a narrow gap, and so a splitting of that size doesn't show a real distortion. A guest's move off its site may be false too. Orbitals are Kohn–Sham ones at the supercell's one k-point, which misses the band edges, and count from that functional's own valence-band top with no correction for the cell's charge, so they aren't transition levels. The nearest atoms needn't all be bonded.", "host_band_edges_on_r²SCAN's_structure_with_the_mean_potentials_aligned": {"r²SCAN": {"valence_band_top_eV": 0.0, "conduction_band_bottom_eV": 0.57}, "HSE06": {"valence_band_top_eV": -0.23, "conduction_band_bottom_eV": 0.69}}, "host_static_permittivity_in_r²SCAN_principal_values": [12.4, 12.4, 12.4], "r²SCAN": {"moments_and_shares": "within VASP's atomic spheres", "by_charge": {"+1": {"nearest_atoms_Å": {"Si": [1.58, 1.59, 2.99], "Ge": [2.98]}, "largest_move_of_a_host_atom_Å": 0.41, "the_cell's_moment_μB": 0, "highest_filled_orbital": {"eV": -0.32, "percent_on_the_guest": 0}, "lowest_empty_orbital": {"eV": 0.86, "percent_on_the_guest": 2}}, "-1": {"nearest_atoms_Å": {"Si": [1.67, 2.44, 2.49, 2.51]}, "largest_move_of_a_host_atom_Å": 0.36, "the_cell's_moment_μB": 0, "highest_filled_orbital": {"eV": -0.2, "percent_on_the_guest": 0}, "lowest_empty_orbital": {"eV": 1.17, "percent_on_the_guest": 0}}}}, "HSE06": {"moments_and_shares": "Hirshfeld's and Voronoi's, in our DFT code", "by_charge": {"+1": {"nearest_atoms_Å": {"Si": [1.6, 1.6, 2.99], "Ge": [2.99]}, "largest_move_of_a_host_atom_Å": 0.42, "the_cell's_moment_μB": 0, "highest_filled_orbital": {"eV": -0.36, "percent_on_the_guest": 0}, "lowest_empty_orbital": {"percent_on_the_guest": 8}}, "-1": {"nearest_atoms_Å": {"Si": [1.67, 2.44, 2.47, 2.5]}, "largest_move_of_a_host_atom_Å": 0.39, "the_cell's_moment_μB": 0, "highest_filled_orbital": {"eV": -0.25, "percent_on_the_guest": 4}, "lowest_empty_orbital": {"eV": 1.54, "percent_on_the_guest": 1}}}}, "DD-RSH-CAM": {"moments_and_shares": "Hirshfeld's and Voronoi's, in our DFT code", "by_charge": {"+1": {"nearest_atoms_Å": {"Si": [1.59, 1.6, 2.99], "Ge": [2.99]}, "largest_move_of_a_host_atom_Å": 0.41, "the_cell's_moment_μB": 0, "highest_filled_orbital": {"eV": -0.34, "percent_on_the_guest": 0}, "lowest_empty_orbital": {"eV": 1.22, "percent_on_the_guest": 7}}, "-1": {"nearest_atoms_Å": {"Si": [1.67, 2.44, 2.47, 2.5]}, "largest_move_of_a_host_atom_Å": 0.39, "the_cell's_moment_μB": 0, "highest_filled_orbital": {"eV": -0.23, "percent_on_the_guest": 0}, "lowest_empty_orbital": {"eV": 1.46, "percent_on_the_guest": 1}}}}}, "structure": {"host": {"relaxed_in": "r²SCAN", "relaxed_by": "our DFT code", "cell": {"a": 3.886, "c": 5.493}, "sites": [["Ge", "1a", 0, 0, 0], ["Si", "1c", 0.5, 0.5, 0.5], ["Si", "2g", 0, 0.5, 0.2549]], "starting_structure": "an ordered model of a disordered alloy, made by putting other elements into a structure from the Materials Project or the Crystallography Open Database and relaxing it with the learned potential PET-OMat"}, "defect_in_r²SCAN": {"supercell_vectors_Å": [[-3.886, -7.771, -5.493], [3.886, -7.771, 5.493], [-7.771, 3.886, 5.493]], "the_16_nearest_atoms_from_the_guest_by_charge_Å": {"+1": [["Si", -1.38, -0.09, -0.77], ["Si", 1.21, -0.09, 1.03], ["Ge", -1.09, 1.91, -2.01], ["Si", 2.94, -0.09, -0.55], ["Si", 0.92, 1.9, 2.21], ["Ge", -1.08, -2.09, -2.0], ["Si", 0.91, -2.08, 2.2], ["Si", -3.06, -0.09, 0.84], ["Ge", 2.83, 1.86, -1.92], ["Si", 0.9, 1.84, -3.35], ["Si", 0.89, 3.78, 0.79], ["Si", -1.06, 3.78, -0.53], ["Ge", 2.84, -2.04, -1.92], ["Si", 0.9, -2.03, -3.35], ["Si", -2.99, 1.87, 2.15], ["Si", -1.05, -3.96, -0.53]], "-1": [["Si", 1.36, -0.01, 0.97], ["Si", -0.27, 1.91, -1.5], ["Si", -0.28, -1.97, -1.51], ["Si", -2.21, -0.03, 1.18], ["Si", 1.69, 2.0, -0.2], ["Si", 1.67, -2.02, -0.2], ["Ge", -0.33, -0.03, 2.66], ["Ge", -0.28, -0.03, -2.91], ["Si", -2.21, 1.92, -0.15], ["Si", -2.21, -1.97, -0.16], ["Ge", 3.43, -0.02, 2.49], ["Si", 3.62, 1.94, -1.53], ["Si", 1.66, 3.89, 1.16], ["Si", 3.61, -1.98, -1.53], ["Si", 1.66, -3.92, 1.17], ["Si", -0.29, 1.93, 4.01]]}}}, "notes": {"on all the methods": ["Charges from +1 to −1 were calculated, in a supercell of 48 atoms whose images lie 10.3 Å apart. There, at one mean-value k-point, away from Γ, VASP relaxed 56 defect structures with PBEsol, and then, with r²SCAN, the best at each charge that the defect held. A relaxation stops, often at its first step in the second functional, once it is predicted to gain under 4 meV more in the first or 8 meV in the second (16 after its first step), and that gain is counted. One that runs out of steps may have up to 50 meV left. The size correction (after Kumagai and Oba) uses a static permittivity of 12.4. Of the structures in PBEsol, 36 began from random places, at charges of +1, 0 and −1, and four of these came to no usable end. Where PBEsol left other forms near the best there, the lowest few were relaxed in r²SCAN too. Last, three in PBEsol began from the best structure of a nearby charge. That stage found no clearly lower state that is counted. Since the first supercell's size can decide between close structures, one more of them, at a charge of +1, was relaxed in r²SCAN in a larger one too. No clearly lower state came of that.", "Only its likeliest places and some random ones were calculated, so a lower one may have been missed.", "Only the nearest neighbours are listed, so longer bonds may be left out.", "Every value leaves out spin–orbit coupling, which in r²SCAN narrows the host's gap by 0.04 eV (7%).", "The host was relaxed with its symmetry kept. On a coarser k-mesh that both codes took, VASP's gap with the supercell's PAW files differs from our DFT code's in HSE06 by +0.010 eV (+1.1%), and in DD-RSH-CAM by +0.031 eV (+3.5%).", "DD-RSH-CAM's share of exact exchange comes from the electronic permittivity in r²SCAN, and wasn't made self-consistent. Fitted to the screening in the random-phase approximation on r²SCAN's bands, its inverse range is 1.23 Å⁻¹.", "The search can still miss a lower structure. In 91 settled defects of a random sample, twelve further random starting structures at each charge that they held lowered the least energy at some Fermi level by over 0.1 eV in 11, in r²SCAN's first supercell. The median of those falls was 0.4 eV (17% of the gap), and the largest 1.9 eV. Counting unstable charges too, 27 of 424 states fell by over 0.1 eV. This record's values include no such further random structures.", "To scale any error here, 0.1 eV is 11% of this crystal's gap in HSE06. The tests and other runs of ours that the methods' notes cite mostly used earlier builds of the programs."], "on r²SCAN": ["Aligned by the mean electrostatic potential, HSE06's valence-band top lies 0.23 eV below r²SCAN's, and its conduction-band bottom 0.12 eV above r²SCAN's, whose gap is 0.57 eV with the supercell's settings. Unless it is said below, a deep level stays put while those edges move, so its depth changes by that edge's shift.", "With r²SCAN, VASP also relaxed the states that are stable or nearly so in a larger supercell, of 96 atoms whose images lie 13.5 Å apart, and corrected them likewise. That changed their energies by −0.01 eV at +1, −0.10 eV at 0 and +0.05 eV at −1. In that cell they and the perfect crystal were last relaxed with four k-points in place of one, which by itself changed their energies by up to 0.03 eV, except that a state with a trapped or a widely spread carrier kept one, and takes that change from a state without it. The results include those changes, while the structures and the relaxation that follows a capture are the first cell's. Any other charge takes the change of the nearest one that was repeated. Counting from the valence-band top, the first cell alone gave (+1/−1) at 0.57 eV.", "The level (+1/−1) takes more than one electron at once (negative U), and there the charge 0 lies 0.30 eV higher.", "At a charge of +1, it has 2 Si at 1.59 Å. At a charge of −1, it has 1 Si at 1.67 Å.", "The following capture's numbers are only for information, and aren't settled, since a carrier has a wide orbital, which so small a cell confines. At a charge of 0 the defect can capture an electron from the conduction-band bottom, which frees 0.63 eV. The atoms then rearrange, by 5.3 amu^½ Å in mass-weighted distance. An atom moves by 1.5 Å or more, even to the nearest copy of the final structure. Any error in HSE06's gap passes into these energies. This capture is at the level (0/−1), 0.30 eV above the valence-band top and 0.63 eV below the conduction-band bottom. That isn't among the levels above, since the state at a charge of 0 misses being stable by 0.30 eV where it comes nearest. In that state, with one unpaired electron and 60% of the atoms' spin on two Si, it has 2 Si at 1.62 to 1.68 Å.", "H₂ is taken as no richer than at 1000 K and 1 bar, and all else is at 0 K.", "The chemical potentials rest on energies at 0 K in r²SCAN, by our DFT code, of the elements, the host and any competing phases, each relaxed within its symmetry and searched for lower magnetic states in small cells. Those phases were picked from lists of known and predicted crystals by earlier calculations and learned potentials' estimates, so one may have been missed. Unmeasured cells that seem to be only the host with a little of the guest weren't counted."], "on HSE06": ["Our DFT code then relaxed the perfect cell and three of the defect's structures in HSE06, on the same lattice. The perfect cell's atoms hardly moved. The valence-band top and the gap of 0.91 eV are HSE06's by our DFT code for the crystal's own cell, whose atoms were relaxed likewise, but on a k-mesh and with its symmetry kept. That narrowed the gap by 0.01 eV.", "At each structure's end our DFT code searched for a lower electronic state, with the net spin free. The atoms were held in that search, so it can miss a state that is lower only once they have moved. For the states that count it found none more than 0.03 eV lower.", "With r²SCAN, VASP also relaxed the states that are stable or nearly so in a larger supercell, of 96 atoms whose images lie 13.5 Å apart, and corrected them likewise. That changed their energies by −0.01 eV at +1, −0.10 eV at 0 and +0.05 eV at −1. In that cell they and the perfect crystal were last relaxed with four k-points in place of one, which by itself changed their energies by up to 0.03 eV, except that a state with a trapped or a widely spread carrier kept one, and takes that change from a state without it. HSE06 wasn't run in that cell, and its energies at those charges are given the same changes. Any other charge takes the change of the nearest one that was repeated.", "As the Fermi level rises through the gap, the defect's charge goes from +1 to −1. (+1/−1) lies 0.57 eV above the valence-band top and 0.34 eV below the conduction-band bottom. It takes more than one electron at once (negative U), and there the charge 0 lies 0.25 eV higher.", "Counting from the valence-band top, the study from r²SCAN's energies, in HSE06's gap of 0.92 eV on r²SCAN's structure, has (+1/−1) at 0.60 eV.", "At a charge of +1, it has 2 Si at 1.60 Å. At a charge of −1, it has 1 Si at 1.67 Å.", "The defect's own relaxation in HSE06 gained 0.00 eV at +1, 0.01 eV at 0 and 0.01 eV at −1.", "From H₂ gas at 1000 K and 1 bar, whatever else that would form, H⁺ costs 1.64 eV with the Fermi level at the valence-band top.", "The following capture's numbers are only for information, and aren't settled, since one of its two states isn't counted as stable. At a charge of 0 the defect can capture an electron from the conduction-band bottom, which frees 0.59 eV. An atom moves by 1.5 Å or more, even to the nearest copy of the final structure. Any error in HSE06's gap passes into these energies. So this capture's relaxation probably includes a step from one well to another, which one pair of parabolas doesn't describe, and no phonon energy, Huang–Rhys factor, barrier or width is given. This capture is at the level (0/−1), 0.32 eV above the valence-band top and 0.59 eV below the conduction-band bottom. That isn't among the levels above, since the state at a charge of 0 misses being stable by 0.25 eV where it comes nearest. In that state, with one unpaired electron and 41% of the atoms' spin on two Si, it has 2 Si at 1.59 to 1.69 Å."], "on DD-RSH-CAM": ["Our DFT code then relaxed the perfect cell and three of the defect's structures in DD-RSH-CAM, on the same lattice. The perfect cell's atoms hardly moved. The valence-band top and the gap of 0.86 eV are DD-RSH-CAM's by our DFT code for the crystal's own cell, whose atoms were relaxed likewise, but on a k-mesh and with its symmetry kept. That narrowed the gap by 0.03 eV. DD-RSH-CAM's share of exact exchange falls from 100% at short range to 8% at long range, which is the inverse of the crystal's electronic permittivity, and is half way between at 0.4 Å.", "At each structure's end our DFT code searched for a lower electronic state, with the net spin free. The atoms were held in that search, so it can miss a state that is lower only once they have moved. For the states that count it found none more than 0.03 eV lower.", "With r²SCAN, VASP also relaxed the states that are stable or nearly so in a larger supercell, of 96 atoms whose images lie 13.5 Å apart, and corrected them likewise. That changed their energies by −0.01 eV at +1, −0.10 eV at 0 and +0.05 eV at −1. In that cell they and the perfect crystal were last relaxed with four k-points in place of one, which by itself changed their energies by up to 0.03 eV, except that a state with a trapped or a widely spread carrier kept one, and takes that change from a state without it. DD-RSH-CAM wasn't run in that cell, and its energies at those charges are given the same changes. Any other charge takes the change of the nearest one that was repeated.", "As the Fermi level rises through the gap, the defect's charge goes from +1 to −1. (+1/−1) lies 0.53 eV above the valence-band top and 0.34 eV below the conduction-band bottom. It takes more than one electron at once (negative U), and there the charge 0 lies 0.24 eV higher.", "Counting from the valence-band top, the study from r²SCAN's energies, in HSE06's gap of 0.9 eV, has (+1/−1) at 0.60 eV. That puts (+1/−1) 0.33 eV below HSE06's conduction-band bottom.", "At a charge of +1, it has 2 Si at 1.59 Å. At a charge of −1, it has 1 Si at 1.67 Å.", "The defect's own relaxation in DD-RSH-CAM gained 0.00 eV at +1, 0.01 eV at 0 and 0.01 eV at −1.", "From H₂ gas at 1000 K and 1 bar, whatever else that would form, H⁺ costs 1.68 eV with the Fermi level at the valence-band top.", "The following capture's numbers are only for information, and aren't settled, since one of its two states isn't counted as stable. At a charge of 0 the defect can capture an electron from the conduction-band bottom, which frees 0.58 eV. An atom moves by 1.5 Å or more, even to the nearest copy of the final structure. Any error in DD-RSH-CAM's gap passes into these energies. So this capture's relaxation probably includes a step from one well to another, which one pair of parabolas doesn't describe, and no phonon energy, Huang–Rhys factor, barrier or width is given. This capture is at the level (0/−1), 0.28 eV above the valence-band top and 0.58 eV below the conduction-band bottom. That isn't among the levels above, since the state at a charge of 0 misses being stable by 0.24 eV where it comes nearest. In that state, with one unpaired electron and 37% of the atoms' spin on two Si, it has 2 Si at 1.59 to 1.67 Å."]}, "run_times": ["HSE06 single point, with a search for lower states, in our DFT code, 2 runs (48 to 49 atoms): 110 to 158 s each on 8 vCPUs (AMD EPYC).", "HSE06 relaxation, with a search for lower states, in our DFT code, 5 runs (48 to 49 atoms): 75 to 420 s each on 8 vCPUs (AMD EPYC).", "HSE06 band edges of the host in our DFT code, 2 runs (4 atoms): 6 to 40 s each on 16 vCPUs (AMD EPYC, Intel Xeon).", "HSE06 relaxation of the host's own cell in our DFT code (4 atoms): 11 s on 8 vCPUs (Intel Xeon).", "DD-RSH-CAM single point, with a search for lower states, in our DFT code, 2 runs (48 to 49 atoms): 126 to 260 s each on 8 vCPUs (AMD EPYC, Intel Xeon).", "DD-RSH-CAM relaxation, with a search for lower states, in our DFT code, 5 runs (48 to 49 atoms): 69 to 602 s each on 8 vCPUs (AMD EPYC, Intel Xeon).", "DD-RSH-CAM band edges of the host in our DFT code, 2 runs (4 atoms): 8 to 51 s each on 16 vCPUs (AMD EPYC, Intel Xeon).", "DD-RSH-CAM relaxation of the host's own cell in our DFT code (4 atoms): 11 s on 8 vCPUs (AMD EPYC).", "HSE06 single point of a reference in our DFT code (2 atoms): 5 s on 8 vCPUs (AMD EPYC).", "DD-RSH-CAM single point of a reference in our DFT code (2 atoms): 8 s on 8 vCPUs (AMD EPYC).", "r²SCAN single point, with a search for lower states, in our DFT code, 3 runs (48 to 49 atoms): 33 to 48 s each on 8 vCPUs (AMD EPYC).", "r²SCAN single point of a reference in our DFT code (2 atoms): 4 s on 8 vCPUs (AMD EPYC)."]}